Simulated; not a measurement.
{"formula": "TlCaMnCl5", "space_group": "C2/c", "property": "effective masses", "method": {"name": "r²SCAN+U+rVV10 without spin–orbit coupling or phonons, as the bare bands' conductivity masses, averaged over each edge's carriers at 300 K", "program": "The DFT code and BoltzTraP2 26.3.1"}, "notes": ["A carrier's mass is the harmonic mean over directions.", "The distance to the next band is the least at one k-point, among the states within 0.1 eV of the edge.", "Spin–orbit coupling on its heavy atoms can change the masses markedly.", "The moments are held in their order, which a real crystal may have lost at 300 K. Another order, even of nearly the same energy, can halve or double a heavy mass.", "These masses can depend strongly on the U, and with the same U two codes differed by a quarter in one of our tests. Real carriers in such a crystal may hop as small polarons, which are left out.", "Coordinates of k are in the reciprocal axes of the conventional cell.", "The remaining notes are on the crystal's structure and ground state.", "In our tests on five chlorides and bromides, the gap in r²SCAN with a U was up to 1.5 eV too narrow.", "With spin–orbit coupling a gap in r²SCAN+U+rVV10 is usually too narrow, so it needn't be nearer the real one than the gap without.", "r²SCAN+U+rVV10 can choose the wrong magnetic order, or give one to a crystal that really has none."], "caution": "Some of these results are doubtful; see the notes after them.", "values": {"electron_mass_mₑ": 1.6, "electron_masses_by_direction_mₑ": {"at 16° from the normal to the ab plane": 0.89, "at 16° from a": 1.7, "along b": 5.5}, "electron_density_of_states_mass_mₑ": 3.2, "effective_density_of_conduction_states_at_300_K_per_cm3": 1.4e+20, "conduction_bottom_at": "near k = (0.32, 0, −0.36)", "distance_to_the_next_conduction_band_of_its_spin_eV": 0.17, "hole_mass_mₑ": 5.7, "hole_masses_by_direction_mₑ": {"at 10° from the normal to the bc plane": 2.5, "along b": 14, "at 10° from c": 19}, "hole_density_of_states_mass_mₑ": 7.4, "effective_density_of_valence_states_at_300_K_per_cm3": 5e+20, "valence_top_at": "near k = (0.48, 0.02, 0.29)", "distance_to_the_next_valence_band_of_its_spin_eV": 0.14}, "structure": {"cell": {"a": 8.756, "b": 11.974, "c": 9.573, "beta": 111.59}, "sites": [["Tl", "4e", 0, 0.3448, 0.25], ["Ca", "4a", 0, 0, 0], ["Mn", "4e", 0, 0.6803, 0.25], ["Cl", "4e", 0, 0.091, 0.25], ["Cl", "8f", 0.1217, 0.2066, 0.6163], ["Cl", "8f", 0.1817, 0.4307, 0.9482]], "relaxed_in": "r²SCAN+U+rVV10 (U = 1.7 eV on Mn)", "starting_structure": "a calculated one from the Alexandria database"}, "ground_state": {"method": "r²SCAN+U+rVV10", "program": "dft", "energy_above_hull_meV_per_atom": 63, "magnetic_order": "antiferromagnetic", "kind_of_order_is_decided_in_this_method": false}, "notes_on_the_results": {"notes": ["The remaining notes are on the crystal's structure and ground state.", "The magnetic order is undecided, since the lowest states are too close to rank with confidence.", "The gap depends on the order: in r²SCAN+U+rVV10 and on the same k-points, another state, with a net moment of 5.0 μB per formula unit, has a gap that is 0.05 eV narrower."], "on_the_method": {"known_error": "We have no test on magnets or on bands as narrow as its holes', whose masses depend strongly on the functional and the U, and whose real carriers often hop as small polarons."}}, "run_times": {"this_property": ["r²SCAN+U+rVV10 single point with band energies, 6 runs (16 atoms, 100 k-points, spin-polarised): from 19 s (bands at 39 k-points) to 3.1 min (bands at 320 k-points) on 16 vCPUs, summing to 9.8 min.", "BoltzTraP2, band interpolation and Boltzmann transport (16 atoms, 20 bands, 523 irreducible k-points): 5 s on 4 vCPUs (AMD EPYC).", "Together these used 2.6 vCPU-hours."]}}